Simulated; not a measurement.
{"material": "amorphous SiO₂/largely crystalline HfO₂ with an oxide layer of Na", "family": "dipole layers between amorphous silica and largely crystalline hafnia", "design": {"dopant": "Na", "codopant": null, "share": 50}, "added_cations_1e14_per_cm2": {"Na": 7.26}, "method": "Learned potentials made this structure. NEP89 quenched the two films, and PET-MAD relaxed them, and then, with every mass set to 25 u, melted the middle of the stack at 5000 K, held it at 3200 K for 4.5 ps, cooled it to 1400 K in 9 ps and then to 100 K, and relaxed it. r²SCAN at 500 eV (PAW, Γ point, dipole correction) then relaxed it for up to 12 steps, towards 0.12 eV/Å. Atoms tagged 0 stayed where the potentials put them, and those tagged 2 moved as one body. The undoped stacks' and crystalline oxides' values were calculated beforehand in the DFT code, with the same PAW files. A threshold shift is the vacuum step of a blank, which is the same stack with a layer of HfO₂, less this stack's.", "check_against_measurements": "This method missed its check: for six elements, differences between mean shifts were 0.32 V off, where 0.25 was allowed and predicting no change gives 0.44. That supports a large change's direction, and not its size. The other quantities are unchecked. No measured shift was compared for Na.", "limits": "There is no silicon channel, gate metal or fixed charge, and the layer was put at the interface by hand. The potentials have no explicit long-range electrostatics. PET-MAD's energies favour large dipoles more than r²SCAN's do, so it probably exaggerates differences between layers. The slab's free faces can set its gap. The melt's height is fixed by an assumed volume for each oxide, which the added thickness mostly repeats.", "note": "This is one small glass. Its step scatters from glass to glass by 0.6 to 1.2 V, depending on the layer, so only the mean of many is a prediction. A state's shares are as the DFT code divides it among the atoms, and another division would give other shares.", "zero_of_the_shifts": "The blank only adds HfO₂ to HfO₂, which should shift nothing, yet its vacuum step lies 0.26 ± 0.05 V from that of the stack with no layer, for an unknown cause. So the zero of these shifts is unsure by about that much, and those from the blank were mostly more negative than the measured ones.", "threshold_shift_of_all_cells_V": {"mean": -1.595, "standard_error": 0.097, "cells": 127, "mean_from_the_stack_with_no_layer": -1.33}, "r2SCAN": {"vacuum_step_hafnia_less_silica_eV": 0.155, "slab_gap_eV": 3.877, "highest_filled_state_shares": {"O": 0.95, "Si": 0.01, "Hf": 0.04, "Na": 0.01}, "lowest_empty_state_shares": {"O": 0.61, "Si": 0.22, "Hf": 0.02, "Na": 0.15}, "threshold_shift_V": -1.743, "largest_force_left_eV_per_angstrom": 0.338, "dopants": {"Na": {"effective_coordination_number": 3.78, "oxygen_bond_angstrom": 2.364, "share_of_its_oxygens_on_Si": 0.62, "share_of_its_oxygens_on_Hf": 0.5}}, "Si_O_Si_bridges": 42, "oxygens_on_one_Si": 11, "O_O_bonds": 0}, "structure_from_the_learned_potentials": {"cell_angstrom": [10.5, 10.5, 28.0], "elements": "O Si O O Si O O O O O O O Si Si O O Si Si O O Si O O O O O O Si Si O Si Si O Si Si Si O Si O O O Si Si O O O O O Si Si O O Si Si O O O O O O Si O O O O Si O O O O Si O O O O Hf O O Hf O O O O O O O Hf O O O O O O Hf O O O O Hf O O O Hf Hf O O Hf Hf O O O O O O O O Hf O Hf O Hf Hf O Hf O Hf O Hf O Hf Hf O Hf O O Hf O Hf Hf O O Hf O Hf Na O Na Na Na Na O O Na O Na Na", "tags": "111010100010011100000100100111111011000101011111000100100001010010110010122222112211112221212122112212111122211111121222122221212111212122211211111111111111", "positions_angstrom": [[3.395, 5.839, 10.369], [2.552, 8.358, 14.032], [0.161, 0.592, 10.446], [10.174, 3.996, 5.285], [4.334, 0.479, 13.664], [6.128, 1.006, 5.763], [5.724, 1.091, 10.319], [4.032, 7.667, 8.386], [0.287, 7.834, 7.601], [8.171, 8.088, 7.95], [5.434, 10.27, 12.668], [9.475, 1.37, 5.676], [5.433, 10.312, 6.657], [3.391, 4.317, 9.694], [9.452, 8.545, 9.982], [8.896, 7.548, 14.701], [9.619, 8.668, 8.351], [2.504, 10.096, 6.919], [2.319, 4.42, 5.663], [2.261, 8.677, 6.117], [0.765, 8.012, 6.056], [7.172, 6.969, 10.105], [1.303, 0.606, 6.546], [10.314, 9.224, 5.446], [8.572, 0.982, 12.113], [5.412, 8.695, 6.34], [7.575, 3.194, 5.587], [2.265, 6.728, 11.163], [5.647, 10.15, 11.083], [4.49, 3.554, 10.635], [8.088, 8.129, 10.85], [9.168, 0.954, 10.687], [9.968, 4.1, 9.923], [4.936, 7.294, 7.082], [4.763, 3.333, 12.363], [0.712, 4.178, 10.969], [6.409, 2.52, 7.889], [6.594, 1.3, 8.95], [6.242, 6.45, 7.529], [1.97, 3.631, 10.056], [8.523, 5.543, 8.509], [8.37, 6.597, 13.501], [10.264, 0.127, 6.33], [8.151, 1.278, 9.445], [0.503, 3.34, 12.266], [3.028, 9.928, 13.64], [4.138, 4.696, 13.045], [7.064, 9.361, 10.907], [9.132, 2.937, 5.993], [0.816, 5.0, 5.917], [6.099, 10.469, 8.14], [2.082, 8.013, 10.172], [6.217, 2.586, 6.264], [9.75, 4.507, 8.383], [1.139, 8.413, 14.805], [9.269, 3.171, 7.598], [0.504, 5.069, 7.515], [4.152, 6.164, 6.206], [0.719, 6.55, 5.353], [4.394, 9.313, 10.433], [3.755, 4.588, 6.436], [2.36, 7.509, 12.583], [2.544, 9.824, 8.511], [3.454, 4.271, 8.0], [0.959, 5.786, 11.279], [7.463, 6.754, 8.522], [3.945, 1.916, 12.881], [6.329, 3.309, 12.549], [3.888, 0.28, 6.516], [4.923, 3.544, 5.938], [3.314, 8.717, 9.385], [9.679, 10.195, 7.793], [1.296, 7.868, 18.017], [2.68, 2.536, 20.695], [10.454, 2.528, 20.89], [4.084, 7.777, 21.185], [2.712, 0.779, 22.646], [7.963, 0.78, 22.646], [5.145, 6.055, 14.33], [1.488, 0.739, 18.449], [10.448, 6.024, 20.894], [7.958, 4.278, 22.661], [1.325, 2.852, 16.839], [6.049, 6.396, 18.047], [4.187, 2.564, 17.211], [3.7, 6.029, 17.041], [9.33, 4.274, 21.185], [2.708, 4.276, 22.656], [0.273, 0.773, 22.705], [1.341, 4.487, 18.751], [2.671, 6.022, 20.698], [6.758, 4.02, 18.396], [7.921, 6.022, 20.7], [7.883, 5.927, 18.603], [7.93, 2.538, 20.7], [10.454, 9.522, 20.886], [9.073, 2.923, 16.789], [3.761, 7.788, 19.073], [1.421, 2.527, 22.277], [7.96, 7.775, 22.651], [0.869, 5.779, 16.129], [5.519, 7.782, 22.715], [4.907, 7.806, 17.062], [0.016, 4.338, 17.238], [9.058, 6.008, 17.021], [9.215, 4.292, 19.056], [4.084, 4.278, 21.185], [6.672, 2.53, 22.282], [5.2, 9.527, 20.893], [4.996, 0.611, 15.12], [9.089, 0.764, 19.054], [3.665, 7.458, 14.739], [8.718, 7.77, 19.081], [3.816, 4.341, 19.086], [6.206, 9.285, 17.709], [0.269, 7.776, 22.71], [5.064, 4.481, 17.471], [5.524, 0.778, 22.708], [9.336, 7.773, 21.182], [5.516, 4.278, 22.714], [8.086, 9.586, 18.421], [4.089, 0.78, 21.181], [2.708, 7.775, 22.652], [6.668, 6.028, 22.285], [5.205, 2.531, 20.892], [8.106, 2.511, 18.486], [5.197, 6.03, 20.899], [2.448, 9.542, 18.602], [2.678, 9.526, 20.697], [2.422, 6.192, 18.565], [10.301, 7.561, 16.182], [6.021, 7.481, 15.523], [1.42, 9.523, 22.277], [6.746, 6.447, 13.188], [7.93, 9.526, 20.698], [2.482, 2.562, 18.439], [0.266, 4.274, 22.711], [9.34, 0.775, 21.18], [6.67, 9.527, 22.279], [6.876, 1.185, 17.647], [9.281, 9.281, 16.87], [1.416, 6.022, 22.281], [5.661, 4.633, 15.561], [5.011, 0.647, 17.206], [0.376, 9.122, 11.756], [8.776, 7.595, 12.182], [8.615, 3.146, 12.583], [1.843, 1.625, 11.601], [7.728, 3.916, 15.143], [6.445, 5.164, 11.28], [3.658, 9.516, 16.981], [3.984, 0.686, 19.021], [0.855, 4.924, 13.916], [9.008, 5.15, 13.567], [10.468, 0.934, 16.796], [7.288, 9.234, 14.889]]}, "structure_after_r2SCAN": {"cell_angstrom": [10.5, 10.5, 28.0], "elements": "O Si O O Si O O O O O O O Si Si O O Si Si O O Si O O O O O O Si Si O Si Si O Si Si Si O Si O O O Si Si O O O O O Si Si O O Si Si O O O O O O Si O O O O Si O O O O Si O O O O Hf O O Hf O O O O O O O Hf O O O O O O Hf O O O O Hf O O O Hf Hf O O Hf Hf O O O O O O O O Hf O Hf O Hf Hf O Hf O Hf O Hf O Hf Hf O Hf O O Hf O Hf Hf O O Hf O Hf Na O Na Na Na Na O O Na O Na Na", "tags": "111010100010011100000100100111111011000101011111000100100001010010110010122222112211112221212122112212111122211111121222122221212111212122211211111111111111", "positions_angstrom": [[3.348, 5.886, 10.302], [2.274, 8.609, 13.82], [0.206, 0.753, 10.255], [10.174, 3.996, 5.285], [4.082, 0.632, 13.426], [6.128, 1.006, 5.763], [5.716, 1.084, 10.311], [4.032, 7.667, 8.386], [0.287, 7.834, 7.601], [8.171, 8.088, 7.95], [5.278, 10.332, 12.634], [9.475, 1.37, 5.676], [5.433, 10.312, 6.657], [3.399, 4.366, 9.677], [9.4, 8.634, 9.97], [8.564, 7.936, 14.437], [9.619, 8.668, 8.351], [2.504, 10.096, 6.919], [2.319, 4.42, 5.663], [2.261, 8.677, 6.117], [0.765, 8.012, 6.056], [7.107, 7.018, 10.064], [1.303, 0.606, 6.546], [10.314, 9.224, 5.446], [8.724, 0.954, 12.102], [5.412, 8.695, 6.34], [7.575, 3.194, 5.587], [2.221, 6.758, 11.128], [5.606, 10.144, 11.069], [4.599, 3.659, 10.526], [8.071, 8.137, 10.813], [9.234, 0.984, 10.628], [10.016, 4.111, 9.914], [4.936, 7.294, 7.082], [4.688, 3.452, 12.251], [0.733, 4.193, 11.001], [6.409, 2.52, 7.889], [6.594, 1.3, 8.95], [6.242, 6.45, 7.529], [2.025, 3.638, 10.139], [8.523, 5.543, 8.509], [8.191, 6.691, 13.451], [10.264, 0.127, 6.33], [8.131, 1.298, 9.466], [0.47, 3.359, 12.3], [2.733, 10.156, 13.311], [3.997, 4.807, 12.857], [7.043, 9.364, 11.022], [9.132, 2.937, 5.993], [0.816, 5.0, 5.917], [6.099, 10.469, 8.14], [2.046, 8.015, 10.128], [6.217, 2.586, 6.264], [9.75, 4.507, 8.383], [0.792, 8.655, 14.462], [9.269, 3.171, 7.598], [0.504, 5.069, 7.515], [4.152, 6.164, 6.206], [0.719, 6.55, 5.353], [4.393, 9.284, 10.408], [3.755, 4.588, 6.436], [2.463, 7.515, 12.539], [2.544, 9.824, 8.511], [3.454, 4.271, 8.0], [0.947, 5.794, 11.295], [7.463, 6.754, 8.522], [3.802, 2.041, 12.607], [6.236, 3.335, 12.599], [3.888, 0.28, 6.516], [4.923, 3.544, 5.938], [3.288, 8.702, 9.379], [9.679, 10.195, 7.793], [0.617, 8.362, 17.736], [2.003, 2.911, 20.32], [9.777, 2.902, 20.515], [3.407, 8.152, 20.81], [2.035, 1.154, 22.271], [7.287, 1.154, 22.271], [4.877, 6.397, 14.099], [0.868, 1.144, 18.014], [9.771, 6.399, 20.519], [7.281, 4.653, 22.286], [0.75, 3.32, 16.36], [5.394, 6.734, 17.794], [3.582, 2.914, 16.857], [3.136, 6.337, 16.666], [8.654, 4.649, 20.81], [2.031, 4.651, 22.28], [-0.404, 1.148, 22.33], [0.683, 4.729, 18.469], [1.995, 6.397, 20.323], [6.156, 4.383, 18.08], [7.244, 6.397, 20.325], [7.25, 6.307, 18.238], [7.254, 2.913, 20.324], [9.778, 9.897, 20.511], [8.468, 3.229, 16.46], [3.096, 8.126, 18.654], [0.745, 2.902, 21.902], [7.284, 8.15, 22.276], [0.537, 6.252, 16.295], [4.843, 8.157, 22.34], [4.31, 8.147, 16.734], [-0.633, 4.691, 16.951], [8.537, 6.406, 16.684], [8.58, 4.674, 18.68], [3.407, 4.653, 20.81], [5.996, 2.905, 21.907], [4.524, 9.902, 20.518], [4.62, 0.865, 14.896], [8.487, 1.137, 18.7], [3.432, 7.947, 14.701], [8.091, 8.148, 18.694], [3.146, 4.721, 18.708], [5.603, 9.644, 17.357], [-0.407, 8.15, 22.335], [4.47, 4.826, 17.162], [4.847, 1.153, 22.332], [8.659, 8.148, 20.807], [4.84, 4.653, 22.339], [7.47, 9.979, 18.076], [3.413, 1.155, 20.806], [2.032, 8.15, 22.277], [5.991, 6.402, 21.91], [4.528, 2.906, 20.517], [7.484, 2.869, 18.156], [4.52, 6.405, 20.524], [1.828, 9.943, 18.248], [2.002, 9.9, 20.322], [1.756, 6.491, 18.112], [9.821, 7.936, 16.055], [5.712, 7.664, 15.374], [0.744, 9.898, 21.902], [6.581, 6.559, 13.054], [7.254, 9.9, 20.323], [1.853, 2.939, 18.055], [-0.41, 4.649, 22.336], [8.664, 1.149, 20.805], [5.994, 9.902, 21.904], [6.281, 1.52, 17.362], [8.693, 9.685, 16.517], [0.74, 6.397, 21.906], [5.218, 4.944, 15.315], [4.419, 0.987, 16.926], [-0.666, 9.526, 12.973], [8.774, 7.411, 12.036], [8.739, 3.162, 12.781], [1.791, 1.541, 11.518], [7.015, 3.874, 14.754], [6.571, 5.124, 11.23], [3.061, 9.895, 16.65], [3.336, 1.074, 18.686], [1.031, 4.504, 14.184], [8.823, 5.263, 13.771], [9.825, 1.326, 16.448], [6.843, 9.49, 14.803]]}, "run_times": ["melt and quench of 2 cells with the learned potential PET-MAD, 64 runs (156 atoms): 2,113 to 5,849 s each on 4 vCPUs (AMD EPYC, Intel Xeon).", "r²SCAN relaxation, 127 runs (156 atoms): 108 to 734 s each on 16 vCPUs (AMD EPYC, Intel Xeon).", "HSE06 single point, 4 runs (156 atoms): 373 to 751 s each on 16 vCPUs (AMD EPYC, Intel Xeon)."]}